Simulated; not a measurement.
{"formula": "SrMg2Bi2", "space_group": "I4/mmm", "property": "effective masses", "method": {"name": "r²SCAN+rVV10 without spin–orbit coupling or phonons, as the bare bands' conductivity masses, averaged over each edge's carriers at 300 K", "program": "The DFT code and BoltzTraP2 26.3.1", "known_error": "In our tests on two lead chalcogenides, of whose gaps spin–orbit coupling takes much, masses without it were about four times the measured ones or more."}, "notes": ["A carrier's mass is the harmonic mean over directions.", "The distance to the next band is the least at one k-point, among the states within 0.1 eV of the edge.", "Coordinates of k are in the reciprocal axes of the conventional cell.", "The remaining notes are on the crystal's structure and ground state.", "The ground state's two gaps alone don't show whether spin–orbit coupling has inverted the bands.", "Without spin–orbit coupling, the gap in r²SCAN+rVV10 of a compound of Pb, Bi or Po can be far wider than the real one, as it is in PbTe and Bi₂Te₃.", "With spin–orbit coupling a gap in r²SCAN+rVV10 is usually too narrow, unless the bands are inverted, so it needn't be nearer the real one than the gap without."], "caution": "Some of these results are doubtful; see the notes after them.", "structure": {"cell": {"a": 4.539, "c": 14.862}, "sites": [["Sr", "2a", 0, 0, 0], ["Mg", "4d", 0, 0.5, 0.25], ["Bi", "4e", 0, 0, 0.3759]], "relaxed_in": "r²SCAN+rVV10", "starting_structure": "a calculated one from the Open Quantum Materials Database"}, "values": {"electron_mass_mₑ": 0.31, "electron_masses_by_direction_mₑ": {"in the ab plane": 0.43, "along c": 0.2}, "electron_density_of_states_mass_mₑ": 0.59, "effective_density_of_conduction_states_at_300_K_per_cm3": 1.1e+19, "conduction_bottom_at": "zone-boundary point k = (0.5, 0.5, 0)", "distance_to_the_next_conduction_band_eV": 0.37, "hole_mass_mₑ": 0.27, "hole_masses_by_direction_mₑ": {"in the ab plane": 1.1, "along c": 0.11}, "hole_density_of_states_mass_mₑ": 1.2, "effective_density_of_valence_states_at_300_K_per_cm3": 3.2e+19, "valence_top_at": "near k = (0.11, 0.11, 0)", "distance_to_the_next_valence_band_eV": 0.67}, "ground_state": {"method": "r²SCAN+rVV10", "program": "dft", "energy_above_hull_meV_per_atom": 95, "magnetic_order": "none"}, "notes_on_the_results": {"notes": ["Spin–orbit coupling, which is left out, takes much of HSE06's gap, so the real masses may be far from these, and even several times lighter.", "Spin–orbit coupling may invert these bands, which would make these masses false.", "The remaining notes are on the crystal's structure and ground state.", "The crystal lies 95 meV per atom above another structure of this formula, one from the Materials Project in space group P-3m1."]}, "run_times": {"this_property": ["r²SCAN+rVV10 single point with band energies, 2 runs (5 atoms, 147 k-points): 6 s (bands at 1 k-point) and 9 s (bands at 48 k-points) on 4 vCPUs (AMD EPYC).", "r²SCAN+rVV10 single point with band energies, 5 runs (5 atoms, 147 k-points): from 5 s (bands at 253 k-points) to 9 s (bands at 320 k-points) on 16 vCPUs (AMD EPYC), summing to 34 s.", "BoltzTraP2, band interpolation and Boltzmann transport (5 atoms, 3 bands, 725 irreducible k-points): 40 s on 4 vCPUs (Intel Xeon).", "Together these used 13 vCPU-minutes."]}}